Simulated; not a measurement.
{"title": "Selective deposition: Ru(acac)₂(CO)₂ [bis(acetylacetonato)dicarbonylruthenium] on a layer of the inhibitor aniline on bare Ru(0001)", "layer": {"each_molecule_binds_by": "aniline → C₆H₆N* + ½ H₂", "molecules_in_the_full_cell": 3, "molecules_per_nm2": 1.9, "note": "The layer is taken as given here, whether or not it would form and last at a process's temperature."}, "notation": "A star marks what is bound to the surface, and an inhibitor's group is written as its formula in square brackets.", "series": [{"series": "Selective deposition: Ru(acac)₂(CO)₂ [bis(acetylacetonato)dicarbonylruthenium] on a layer of aniline on each surface", "what_changes": "the surface"}, {"series": "Selective deposition: each precursor on a layer of aniline on bare Ru(0001)", "what_changes": "the precursor"}, {"series": "Selective deposition: Ru(acac)₂(CO)₂ [bis(acetylacetonato)dicarbonylruthenium] on a layer of each inhibitor on bare Ru(0001)", "what_changes": "the inhibitor"}], "method": {"slab": "The slab was cut from the bulk crystal, with 4 atomic layers. The lowest 2 are held at the bulk's places. Its pattern was then repeated in a wider cell. Learned potentials proposed the layer's packing. For this record DFT relaxed all but the 50 held atoms of the slab's 139 (Ru₁₀₀C₁₈H₁₈N₃), in a periodic cell of 13.49 by 13.49 Å at 120° (1.57 nm²) that is 27.5 Å high. Those atoms and that height are the full layer's.", "dft": "Plane-wave PAW DFT, with a cutoff of 540 eV (around which the plane waves fade out), a 2×2 mesh of k-points shifted from Γ by 0.5 and 0.5 of a step, Gaussian smearing of 0.2 eV and a dipole correction. Each gas is one molecule in a box, at the same cutoff. Structures were converged on r²SCAN+rVV10's own forces, to 0.05 eV/Å, or at worst 0.1, unless a doubt says otherwise, by our optimiser, in which a learned potential only chooses the next point. Each energy is then a single point with a search for lower electronic states, magnetic ones included. The values in optB88-vdW and rev-vdW-DF2 are such single points on r²SCAN+rVV10's structures, and not those methods' own minima or saddles.", "search": "The structures were proposed by the potential PET-MAD (PET-MAD-S 1.6, learned from r²SCAN without spin), with D3(BJ) added. For binding, the whole precursor was dropped on the layer from up to 32 starts, and the lowest were briefly annealed with the layer. A reaction's own start counts as bound too, unless the potential's way in to it has a hump that would hinder it. A lower start behind such a hump is noted, or listed as a reaction if it binds by over 1.8 eV. Each search's energies count from the lowest, in DFT, of a few forms of the layer alone, among them any lower one that it had itself made. These reactions were searched, unless a note says otherwise: the sort that is fastest on the clean face and up to two others, at the roomiest places that the layer leaves, and the likeliest of a few sorts of attack on the inhibitor. For each, the precursor was lowered into the layer from up to 32 starts, held with its bonds half made, and annealed. The lowest structures were climbed to saddles, or scanned along those bonds. Where the top was low, the precursor was also drawn back out by stages, to look for a higher point on its way in. DFT then converged the best path's top and its products, but didn't follow the path between them. A saddle has a negative curvature in DFT along the reacting bonds, and may have soft unstable motions besides. Where none was reached, the top is a structure that springs held, without the springs' energy, which can lie above or below the true saddle. Where the way in has a top too, the values are for the one whose free energy at 500 K is estimated to be higher, and each rate takes whichever is higher by its own method and temperature. A second learned potential also annealed some of the best structures, and its structure is used where DFT found that clearly lower. A lower pose or path, or another reaction altogether, may exist.", "states": "All of these are r²SCAN+rVV10's, unless a key names another method. An atom's number is its place in the cell, and a bonded neighbour is any atom within about 1.3 times the sum of the covalent radii, which at a saddle can be a mere contact. Energies count from the surface before the step, with any arriving gas far away. The dipole is the whole cell's, and is positive where its positive end is on top. The room above a site is the mean distance to the inhibitors' nearest heavy atom from points 1.5, 3 and 4.5 Å above it, each counted up to 6 Å. Positions are those of the precursor and the atoms that hold it, with the vacuum along +z.", "rates": "Rates are by transition-state theory, from each named method's energies on r²SCAN+rVV10's structures, with a value for each temperature. The spread is the range of the methods' logarithms. rev-vdW-DF2 and optB88-vdW are close kin, so their agreement shows little. Gases are ideal, with their translation, rigid rotation, symmetry number and spin. Estimated vibrations come from a rule of ours, which turns a gas's rigid motions into soft vibrations and is fitted to calculated ones, so their prefactors are only typical ones. On 919 calculated states, most of them outside that fit, it misses the free energy's thermal part by 12% on average (about 13-fold in a rate at 280 °C), and by far more with bulky ligands, so it's shifted to match a like calculated state where there is one. For a bulky precursor that is bonded or reacting on an insulator's layer, that shift instead comes from fits of ours to how tightly its structure is held, made on about 4,000 calculated states. With each face left out in turn, they miss those states' thermal part by 5% on average (about threefold in a rate at 250 °C). They're less sure in the most crowded states, and at a top that is no saddle. On a conductor's layer the same fits are used, and are less sure, since they were made on insulators. They're corrected there by half of their mean miss on the clean face, for that precursor or else for others. Every site is taken to cover 0.2 nm², to match the calculated one, to ignore its neighbours and to trap each molecule that strikes it while it's empty. Desorption follows from that by detailed balance. “At once” marks a constant over kT/h, about 10¹³ s⁻¹, where this theory fails and no spread is given. A reaction's rate is how fast an unreacted site is converted for good, if that were its only reaction. A product can fall back until its by-product leaves, or until a further step uses it up, which is assumed to take a second. Only the time that a site spends unreacted is counted, so a rate can exceed that step's. The rate includes the wait for a molecule, so it can't exceed the collisions, and methods that all reach that limit may still differ on the barrier. Tunnelling, other conformers and a weakly bound molecule's free gliding are left out, so the spread isn't the whole error. These are single steps on an ideal face, and not rates of growth."}, "known_errors": ["This method's transition states missed our check against measurements: r²SCAN+rVV10 put 18 of 19, mostly of small molecules on silicon and metals, lower against the gas than experiments do, and was off by 0.38 eV on average (76% of their mean size, or 3.7 decades in a rate at 250 °C), and rev-vdW-DF2 by 0.30 eV (59%). A second check judged r²SCAN+rVV10's mean errors by pass marks that we fixed beforehand. Its measurements are mostly of small molecules, and its desorptions mostly of weakly bound ones, near 200 K. The 55 free-energy barriers to desorption from metals were 22% off, mostly too high, which passes, but is no better than guessing one value for all (rev-vdW-DF2 was 30% off, mostly too low, and misses). Without Au and Ag r²SCAN+rVV10's error is 32%, which would miss. The 31 on bare oxides and graphite were 18% off, which passes (rev-vdW-DF2 was 29% off, and misses). The 20 prefactors of desorption were 1.5 decades off, mostly too high, which only just passes, but is no better than guessing one value for all. The 16 free-energy barriers to a first reaction on metals were 26% off, mostly too low, which misses (rev-vdW-DF2 was 26% off, mostly too low, and misses). The 14 free-energy barriers to a layer's decomposition on metals were 51% off, mostly too high, which misses, and is no better than guessing one value for all (rev-vdW-DF2 was 50% off, and misses). The worst was four times too high, in a perfect layer that left its fragments no free site, and 3 more layers gave no value. The 10 chances that a precursor reacts at a collision were 4.2 decades off, too high in 8, which misses, and is no better than guessing one value for all (rev-vdW-DF2 was 4.0 decades off, too high in 8, and misses). About half of those references are our estimates from the dose that saturates a face, whereas the calculation is for its best site. The 12 chances that H₂ or CH₄ reacts at a collision with a metal were 1.6 decades off, too high in 12, which passes (rev-vdW-DF2 was 1.0 decades off, too high in 10, and passes). The 43 full layers' densities were 27% off, which misses. On metals the outcome was right for 42 of 43 molecules that react on heating, and 18 of 27 that leave whole, which misses. Another 5 of its slowest cases hadn't ended. No rate was checked for a precursor of Mo, Ru or Hf, on a native oxide, or for any precursor on a layer.", "The layer is one packing in a small periodic cell, on an ideal slab, and a missing molecule repeats in every cell. A real layer has a range of gaps, and boundaries and dirt, and can spread aside to make room. A co-reactant can also change it, as by hydrolysing a silane's remaining ligands. So these numbers don't say whether a real film grows. No barrier in a layer has been checked against a measurement.", "Forty cases on layers were searched again, from another seed and with twice the effort. In r²SCAN+rVV10, 76 bound states moved by 0.06 eV on average (5% of the binding), and three were lower by 0.2 to 0.9 eV. 126 reactions' tops moved by 0.15 eV (13% of their mean distance from the gas's level): 12 were lower by 0.2 to 1.3 eV, and 14 higher by 0.2 to 1.0. So the fastest rate at 250 °C moved over a hundredfold on 17 of 75 faces. Both searches share their potentials and their rules for sites, and can miss the same path.", "Outside the rates, energies are electronic ones, extrapolated to no smearing, with no zero-point, thermal or entropy terms and no spin–orbit coupling. They hold for this slab and coverage, and the slab's size wasn't varied for this case.", "These are calculated steps on ideal slabs, and no forecast of whether or where a film grows, even where the methods agree. A rule that we built on such steps called 22 of 50 published cases of selective deposition rightly (44%), where always saying “no selectivity” gets 25."], "on_the_full_layer": {"the_layer_alone": {"room_above_the_roomiest_site_Å": 3.2, "work_function_eV": 3.72, "dipole_e_Å": 1.22}, "binding": {"value": {"quantity": "adsorption energy of the whole precursor, which is negative where it binds", "eV": {"r²SCAN+rVV10": -2.62, "optB88-vdW": -2.05, "rev-vdW-DF2": -1.95}, "agreement": "The slab's 3 methods with dispersion agree on the sign, and span 0.67 eV, or 26% of r²SCAN+rVV10's value."}, "held_by": "bonding of its C to the face's Ru, bonding of its Ru to the face's Ru, bonding of its O to the face's Ru and hydrogen bonding of its O to an inhibitor's H", "shortest_distances_Å": {"its C to the face's Ru": 1.92}, "height_of_its_Ru_above_the_undisturbed_layer's_highest_heavy_atom_Å": 0.4, "bader_charge_of_the_bound_molecule_e": -1.4}, "reactions": [{"sort": "scission of its Ru–CO bond", "equation": "Ru(acac)₂(CO)₂ → Ru(acac)₂(CO)* + CO*"}], "not_searched": ["No further reaction was searched, since in the learned potential the precursor reacts freely with the face itself."], "rates": {"celsius": [150, 250, 350], "gas_pressure_Pa": 10, "log10_collisions_with_a_site_per_second": [4.1, 4.1, 4.0], "the_whole_molecule": {"vibrations": "estimated", "entropy_of_adsorption_J_per_mol_K_at_250_C_and_1_bar": -279, "desorption": {"log10_prefactor_per_second_at_250_C": 22.4, "arrhenius_activation_energy_eV_at_250_C": {"r²SCAN+rVV10": 2.59, "rev-vdW-DF2": 1.92, "optB88-vdW": 2.01}, "log10_rate_constant_per_second": {"r²SCAN+rVV10": [-8.4, -2.5, 1.5], "rev-vdW-DF2": [-0.4, 4.0, 6.9], "optB88-vdW": [-1.5, 3.1, 6.2], "spread": [8.0, 6.5, 5.4]}}, "log10_share_of_sites_taken_if_it_did_not_react": {"r²SCAN+rVV10": [0.0, 0.0, 0.0], "rev-vdW-DF2": [0.0, -0.3, -2.9], "optB88-vdW": [0.0, 0.0, -2.1], "spread": [0.0, 0.3, 2.9]}}, "reactions": [{"equation": "Ru(acac)₂(CO)₂ → Ru(acac)₂(CO)* + CO*"}]}}, "on_the_layer_with_one_molecule_missing": {"the_layer_alone": {"room_above_the_roomiest_site_Å": 4.9, "work_function_eV": 4.07, "dipole_e_Å": 0.94}, "binding": {"value": {"quantity": "adsorption energy of the whole precursor, which is negative where it binds", "eV": {"r²SCAN+rVV10": -3.15, "optB88-vdW": -2.62, "rev-vdW-DF2": -2.5}, "agreement": "The slab's 3 methods with dispersion agree on the sign, and span 0.65 eV, or 21% of r²SCAN+rVV10's value."}, "held_by": "bonding of its C to the face's Ru, bonding of its Ru to the face's Ru and bonding of its O to the face's Ru", "shortest_distances_Å": {"its C to the face's Ru": 2.04, "its Ru to the face's Ru": 2.55}, "height_of_its_Ru_above_the_undisturbed_layer's_highest_heavy_atom_Å": 0.0, "bader_charge_of_the_bound_molecule_e": -1.55}, "reactions": [{"sort": "scission of its Ru–CO bond", "equation": "Ru(acac)₂(CO)₂ → Ru(acac)₂(CO)* + CO*"}], "not_searched": ["No further reaction was searched, since in the learned potential the precursor reacts freely with the face itself."], "rates": {"celsius": [150, 250, 350], "gas_pressure_Pa": 10, "log10_collisions_with_a_site_per_second": [4.1, 4.1, 4.0], "the_whole_molecule": {"vibrations": "estimated", "entropy_of_adsorption_J_per_mol_K_at_250_C_and_1_bar": -249, "desorption": {"log10_prefactor_per_second_at_250_C": 20.9, "arrhenius_activation_energy_eV_at_250_C": {"r²SCAN+rVV10": 3.12, "rev-vdW-DF2": 2.47, "optB88-vdW": 2.6}, "log10_rate_constant_per_second": {"r²SCAN+rVV10": [-16.3, -9.2, -4.3], "rev-vdW-DF2": [-8.6, -2.9, 0.9], "optB88-vdW": [-10.1, -4.1, -0.1], "spread": [7.7, 6.3, 5.2]}}, "log10_share_of_sites_taken_if_it_did_not_react": {"r²SCAN+rVV10": [0.0, 0.0, 0.0], "rev-vdW-DF2": [0.0, 0.0, 0.0], "optB88-vdW": [0.0, 0.0, 0.0], "spread": [0.0, 0.0, 0.0]}}, "reactions": [{"equation": "Ru(acac)₂(CO)₂ → Ru(acac)₂(CO)* + CO*"}]}}, "run_times": ["annealing of the layer with the learned potential PET-MAD and D3(BJ), 2 runs (126 to 139 atoms): 431 to 497 s each on 16 vCPUs (AMD EPYC).", "search for the precursor's poses on the layer with the learned potential PET-MAD and D3(BJ), 2 runs (159 to 172 atoms): 1,194 to 1,293 s each on 16 vCPUs (AMD EPYC).", "search for the precursor's reaction in the layer with the learned potential PET-MAD and D3(BJ), 2 runs (159 to 172 atoms): 2,768 to 5,529 s each on 16 vCPUs (AMD EPYC).", "r²SCAN+rVV10 relaxation of a molecule in the DFT code, with the learned potential PET-MAD choosing the steps (33 atoms): 293 s on 16 vCPUs (AMD EPYC).", "r²SCAN+rVV10 single point of a molecule in the DFT code, with a search for lower electronic states (33 atoms): 55 s on 16 vCPUs (AMD EPYC).", "r²SCAN+rVV10 relaxation, with the learned potential PET-MAD choosing the steps, 6 runs (126 to 172 atoms): 87 to 659 s each on 16 vCPUs (AMD EPYC, Intel Xeon).", "anneals by molecular dynamics, and relaxations with a learned potential, and not DFT, 5 runs (159 to 172 atoms): 66 to 180 s each on one shared H100.", "r²SCAN+rVV10 single point, with a search for lower electronic states, 8 runs (126 to 172 atoms): 1,545 to 7,674 s each on 16 vCPUs (AMD EPYC, Intel Xeon).", "r²SCAN+rVV10 search for a saddle in the DFT code, with the learned potential PET-MAD choosing the steps, 3 runs (159 to 172 atoms): 566 to 1,054 s each on 16 vCPUs (AMD EPYC, Intel Xeon).", "rev-vdW-DF2 single point, with a search for lower electronic states, 8 runs (126 to 172 atoms): 858 to 3,793 s each on 16 vCPUs (AMD EPYC, Intel Xeon).", "optB88-vdW single point, with a search for lower electronic states, 8 runs (126 to 172 atoms): 970 to 4,515 s each on 16 vCPUs (AMD EPYC, Intel Xeon).", "rev-vdW-DF2 single point of a molecule in the DFT code, with a search for lower electronic states (33 atoms): 26 s on 16 vCPUs (AMD EPYC).", "optB88-vdW single point of a molecule in the DFT code, with a search for lower electronic states (33 atoms): 89 s on 16 vCPUs (Intel Xeon)."]}